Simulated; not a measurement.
{"formula": "Sr", "space_group": "Fm-3m", "property": "magnetic order and moments", "units": {"net spin moment": "μB per formula unit"}, "notes": ["The measured volume is a single paper's, mostly at room temperature, and other papers' can differ from it by 1 or 2%.", "A ground state's magnetic order is among collinear orders.", "A ground state's net spin moment is of the spins alone.", "A hybrid's magnetic order is among a few collinear orders from r²SCAN's search.", "The starting structure is a measured one from the Crystallography Open Database, with 1 atom in the primitive cell.", "Each ground state has the lowest of a few collinear magnetic orders, which needn't be the real crystal's.", "A method without structure_from relaxed the crystal itself. Its time sums all of its runs on this crystal, with any search of magnetic orders. A method with structure_from starts from that ground state, whose runs its time leaves out, and so does one with relaxed_again_from, which then relaxes the crystal by its own method. Runs on elements and free atoms, which many crystals share, are mostly left out too. Machines differ, so like runs' times can differ severalfold. K-points are counted before symmetry."], "calculated": {"the local density approximation": [{"method": "LDA", "program": "our DFT code", "values": {"magnetic order": "none", "net spin moment": 0.0}, "volume_above_measured_percent": -13.8, "vCPU_hours": 0.012, "longest_run": "Our DFT code, LDA relaxation (1 atom, 16×16×16 k-mesh, 4 steps): 5 s on 4 vCPUs (AMD EPYC)"}], "GGAs": [{"method": "AM05", "program": "VASP 6.6.1", "values": {"magnetic order": "none", "net spin moment": 0.0}, "volume_above_measured_percent": -5.2}, {"method": "BLYP", "program": "our DFT code", "values": {"magnetic order": "none", "net spin moment": 0.0}, "volume_above_measured_percent": -0.4, "vCPU_hours": 0.01, "longest_run": "Our DFT code, BLYP relaxation (1 atom, 12×12×12 k-mesh, 4 steps): 3 s on 4 vCPUs (AMD EPYC)"}, {"method": "PBE", "program": "our DFT code", "values": {"magnetic order": "none", "net spin moment": 0.0}, "volume_above_measured_percent": -2.8, "vCPU_hours": 0.032, "longest_run": "Our DFT code, PBE relaxation (1 atom, 12×12×12 k-mesh, spin-polarised, 5 steps): 17 s on 4 vCPUs (Intel Xeon)"}, {"method": "PBEsol", "program": "our DFT code", "values": {"magnetic order": "none", "net spin moment": 0.0}, "volume_above_measured_percent": -7.9, "vCPU_hours": 0.03, "longest_run": "Our DFT code, PBEsol relaxation (1 atom, 12×12×12 k-mesh, spin-polarised, 6 steps): 14 s on 4 vCPUs (Intel Xeon)"}, {"method": "revPBE", "program": "our DFT code", "qualified_as": {"magnetic order": "undecided"}, "values": {"magnetic order": "ferromagnetic", "net spin moment": 0.07}, "volume_above_measured_percent": 2.1, "vCPU_hours": 0.054, "longest_run": "Our DFT code, revPBE relaxation (1 atom, 15×15×15 k-mesh, spin-polarised, 2 steps): 14 s on 4 vCPUs (Intel Xeon)"}, {"method": "RPBE", "program": "our DFT code", "qualified_as": {"magnetic order": "undecided"}, "values": {"magnetic order": "ferromagnetic", "net spin moment": 0.08}, "volume_above_measured_percent": 3.5, "vCPU_hours": 0.042, "longest_run": "Our DFT code, RPBE single point with band energies (1 atom, 15×15×15 k-mesh, bands at 132 k-points, spin-polarised): 11 s on 4 vCPUs (Intel Xeon)"}], "GGAs with dispersion forces": [{"method": "BEEF-vdW", "program": "VASP 6.6.1", "values": {"magnetic order": "none", "net spin moment": 0.0}, "volume_above_measured_percent": -1.3}, {"method": "optB86b-vdW", "program": "VASP 6.6.1", "values": {"magnetic order": "none", "net spin moment": 0.0}, "volume_above_measured_percent": -7.4}, {"method": "optB88-vdW", "program": "VASP 6.6.1", "values": {"magnetic order": "none", "net spin moment": 0.0}, "volume_above_measured_percent": -7.7}, {"method": "PBE+D3", "program": "our DFT code", "values": {"magnetic order": "none", "net spin moment": 0.0}, "volume_above_measured_percent": -7.5, "vCPU_hours": 0.033, "longest_run": "Our DFT code, PBE+D3 relaxation (1 atom, 12×12×12 k-mesh, spin-polarised, 6 steps): 16 s on 4 vCPUs (Intel Xeon)"}, {"method": "rev-vdW-DF2", "program": "VASP 6.6.1", "values": {"magnetic order": "none", "net spin moment": 0.0}, "volume_above_measured_percent": -7.1}, {"method": "revPBE+D3", "program": "our DFT code", "values": {"magnetic order": "none", "net spin moment": 0.0}, "volume_above_measured_percent": -6.3, "vCPU_hours": 0.043, "longest_run": "Our DFT code, revPBE+D3 relaxation (1 atom, 12×12×12 k-mesh, spin-polarised, 5 steps): 20 s on 4 vCPUs (Intel Xeon)"}, {"method": "rVV10", "program": "VASP 6.6.1", "values": {"magnetic order": "none", "net spin moment": 0.0}, "volume_above_measured_percent": -6.8}, {"method": "vdW-DF-cx", "program": "VASP 6.6.1", "values": {"magnetic order": "none", "net spin moment": 0.0}, "volume_above_measured_percent": -7.4}, {"method": "vdW-DF2", "program": "VASP 6.6.1", "values": {"magnetic order": "none", "net spin moment": 0.0}, "volume_above_measured_percent": -3.3}, {"method": "vdW-DF3-opt2", "program": "VASP 6.6.1", "values": {"magnetic order": "none", "net spin moment": 0.0}, "volume_above_measured_percent": -8.0}], "meta-GGAs": [{"method": "LAK", "program": "VASP 6.6.1", "values": {"magnetic order": "none", "net spin moment": 0.0}, "volume_above_measured_percent": 1.5}, {"method": "MS2", "program": "VASP 6.6.1", "values": {"magnetic order": "none", "net spin moment": 0.0}, "volume_above_measured_percent": -3.7}, {"method": "OFR2", "program": "VASP 6.6.1", "values": {"magnetic order": "none", "net spin moment": 0.0}, "volume_above_measured_percent": -3.7}, {"method": "revTPSS", "program": "VASP 6.6.1", "values": {"magnetic order": "none", "net spin moment": 0.0}, "volume_above_measured_percent": -3.8}], "hybrid functionals": [{"method": "B3LYP", "program": "our DFT code", "values": {"magnetic order": "none", "net spin moment": 0.0}, "volume_above_measured_percent": -0.3, "vCPU_hours": 0.52, "longest_run": "Our DFT code, B3LYP relaxation (1 atom, 9×9×9 k-mesh, 5 steps): 22 s on 16 vCPUs (AMD EPYC)"}, {"method": "HSE06", "program": "our DFT code", "qualified_as": {"magnetic order": "with moments that are too faint to trust"}, "values": {"magnetic order": "ferromagnetic", "net spin moment": 0.16}, "volume_above_measured_percent": 1.4, "vCPU_hours": 0.82, "longest_run": "Our DFT code, HSE06 relaxation (1 atom, 9×9×9 k-mesh, spin-polarised, 4 steps): 1.7 min on 16 vCPUs (AMD EPYC)"}, {"method": "HSE06+D3", "program": "our DFT code", "qualified_as": {"magnetic order": "with moments that are too faint to trust"}, "values": {"magnetic order": "ferromagnetic", "net spin moment": 0.16}, "volume_above_measured_percent": -5.8, "vCPU_hours": 1.1, "longest_run": "Our DFT code, HSE06+D3 relaxation (1 atom, 9×9×9 k-mesh, spin-polarised, 5 steps): 1.9 min on 16 vCPUs (AMD EPYC)"}, {"method": "HSEsol", "program": "our DFT code", "qualified_as": {"magnetic order": "with moments that are too faint to trust"}, "values": {"magnetic order": "ferromagnetic", "net spin moment": 0.16}, "volume_above_measured_percent": -2.5, "vCPU_hours": 0.8, "longest_run": "Our DFT code, HSEsol relaxation (1 atom, 9×9×9 k-mesh, spin-polarised, 5 steps): 83 s on 16 vCPUs (AMD EPYC)"}, {"method": "PBE0", "program": "our DFT code", "values": {"magnetic order": "none", "net spin moment": 0.0}, "volume_above_measured_percent": -1.1, "vCPU_hours": 0.46, "longest_run": "Our DFT code, PBE0 single point (1 atom, 9×9×9 k-mesh, spin-polarised): 34 s on 16 vCPUs (AMD EPYC)"}]}, "without_a_value": [{"methods": ["SCAN in VASP"], "why": "It gave no result. The electrons did not reach self-consistency."}]}